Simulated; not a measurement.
{"formula": "Li2IrCuH6", "space_group": "P-3m1", "property": "effective masses", "method": {"name": "r²SCAN without spin–orbit coupling or phonons, as the bare bands' conductivity masses, averaged over each edge's carriers at 300 K", "program": "The DFT code and BoltzTraP2 26.3.1"}, "notes": ["A carrier's mass is the harmonic mean over directions.", "The distance to the next band is the least at one k-point, among the states within 0.1 eV of the edge.", "Spin–orbit coupling on its heavy atoms can change the masses markedly.", "Spin–orbit coupling splits a degenerate valence top, and can make the holes' density-of-states mass lighter.", "The remaining notes are on the crystal's structure and ground state.", "The gap in r²SCAN is typically 20 to 30% too narrow, by our tests.", "With spin–orbit coupling a gap in r²SCAN is usually too narrow, so it needn't be nearer the real one than the gap without."], "caution": "Some of these results are doubtful; see the notes after them.", "structure": {"cell": {"a": 4.747, "c": 4.967}, "sites": [["Li", "2d", "1/3", "2/3", 0.1105], ["Ir", "1a", 0, 0, 0], ["Cu", "1b", 0, 0, 0.5], ["H", "6i", 0.1608, 0.8392, 0.7934]], "relaxed_in": "r²SCAN", "starting_structure": "a calculated one from the Alexandria database"}, "values": {"electron_mass_mₑ": 0.54, "electron_masses_by_direction_mₑ": {"in the ab plane": 0.54, "along c": 0.55}, "electron_density_of_states_mass_mₑ": 1.2, "effective_density_of_conduction_states_at_300_K_per_cm3": 3.1e+19, "conduction_bottom_at": "L", "distance_to_the_next_conduction_band_eV": 2.02, "hole_mass_mₑ": 1.1, "hole_masses_by_direction_mₑ": {"in the ab plane": 1.5, "along c": 0.73}, "hole_density_of_states_mass_mₑ": 1.8, "effective_density_of_valence_states_at_300_K_per_cm3": 6.2e+19, "valence_top_at": "A", "distance_to_the_next_valence_band_eV": 0.0}, "ground_state": {"method": "r²SCAN", "program": "dft", "energy_above_hull_meV_per_atom": 39, "magnetic_order": "none"}, "notes_on_the_results": {"notes": ["Two bands meet at the valence top, to within 5 meV.", "The gap of these bands, 1.28 eV, is well under HSE06's with spin–orbit coupling, 2.19, so their edges may be other states than the real ones, or have other shapes."], "on_the_method": {"known_error": "These bands' gap is far from HSE06's, which our tests don't cover, and a light band's mass can then be off by a factor of two or more."}}, "run_times": {"this_property": ["r²SCAN single point with band energies, 3 runs (10 atoms, 5×5×5 k-mesh): from 9 s (bands at 76 k-points) to 13 s (bands at 189 k-points) on 4 vCPUs (Intel Xeon), summing to 33 s.", "r²SCAN single point with band energies, 2 runs (10 atoms, 5×5×5 k-mesh, bands at 320 k-points): 5 to 9 s each on 16 vCPUs (Intel Xeon).", "BoltzTraP2, band interpolation and Boltzmann transport (10 atoms, 3 bands, 429 irreducible k-points): 8 s on 4 vCPUs (AMD EPYC).", "Together these used 6.5 vCPU-minutes."]}}